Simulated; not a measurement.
{"formula": "Sr2Ti6O11N2", "space_group": "Cm", "property": "piezoelectric response", "method": {"name": "r²SCAN, from the Berry phases and stresses of strained cells, the Born charges and the vibrations at Γ, at 0 K", "program": "dft", "known_error": "In our tests of r²SCAN on three crystals like wurtzite, d₃₃ was 2 to 20% from the measured one, and a soft crystal's coefficients, or those whose electrons' and atoms' parts largely cancel, can be much further off."}, "notes": ["The coefficients are the independent ones of one domain, in Voigt's notation, with x along a and y in the plane of a and b. e is for a held strain, and d for a free crystal. Both change sign in the inverted crystal.", "The remaining notes are on the crystal's structure and ground state.", "The gap in r²SCAN is typically 20 to 30% too narrow, by our tests."], "structure": {"cell": {"a": 15.09, "b": 3.804, "c": 9.232, "beta": 97.84}, "sites": [["Sr", "2a", 0, 0, 0], ["Sr", "2a", 0.0973, 0, 0.5472], ["Ti", "2a", 0.306, 0, 0.9872], ["Ti", "2a", 0.3886, 0, 0.3228], ["Ti", "2a", 0.4341, 0, 0.6767], ["Ti", "2a", 0.6653, 0, 0.8557], ["Ti", "2a", 0.7186, 0, 0.2009], ["Ti", "2a", 0.7861, 0, 0.5291], ["O", "2a", 0.254, 0, 0.1914], ["O", "2a", 0.3078, 0, 0.5144], ["O", "2a", 0.3906, 0, 0.8605], ["O", "2a", 0.4324, 0, 0.154], ["O", "2a", 0.4827, 0, 0.468], ["O", "2a", 0.6211, 0, 0.0627], ["O", "2a", 0.6782, 0, 0.3776], ["O", "2a", 0.7126, 0, 0.6633], ["O", "2a", 0.7978, 0, 0.0189], ["O", "2a", 0.8502, 0, 0.3335], ["O", "2a", 0.9074, 0, 0.645], ["N", "2a", 0.1949, 0, 0.8733], ["N", "2a", 0.5496, 0, 0.7603]], "relaxed_in": "r²SCAN", "starting_structure": "a calculated one from the Materials Project"}, "values": {"largest_longitudinal_e_C_per_m2": 1.26, "largest_longitudinal_d_pC_per_N": 9.9, "largest_shear_d_pC_per_N": 12.8, "size_of_hydrostatic_d_pC_per_N": 5.6, "largest_longitudinal_g_mV_m_per_N": 26.6, "largest_thickness_coupling_k2_percent": 2.5, "largest_shear_thickness_coupling_k2_percent": 2.2, "largest_clamped_film_e31f_C_per_m2": 0.92, "largest_harvesting_figure_GPa": 2.9, "e_C_per_m2": {"e11": -0.56, "e12": -0.09, "e13": -1.11, "e15": 0.19, "e24": 0.28, "e26": -0.44, "e31": 0.13, "e32": 0.3, "e33": 0.17, "e35": -0.59}, "d_pC_per_N": {"d11": -2.1, "d12": 2.2, "d13": -5.3, "d15": 6.0, "d24": 4.9, "d26": -8.5, "d31": -0.1, "d32": 0.7, "d33": 1.5, "d35": -12.7}, "elastic_constants_GPa": {"C11": 181, "C12": 114, "C13": 86.8, "C22": 307, "C23": 108, "C33": 246, "C44": 80.4, "C55": 49.2, "C66": 60.0, "C15": 4.5, "C25": 5.1, "C35": 20.8, "C46": 13.2}}, "ground_state": {"method": "r²SCAN", "program": "dft", "energy_above_hull_meV_per_atom": 41, "magnetic_order": "none"}, "notes_on_the_results": {"notes": ["The longitudinal e is largest in size along (x, y, z) = (−0.67, 0.00, 0.74), at +1.26 C/m². Of that, −0.06 comes from the electrons with the atoms held, and +1.32 from the atoms' shifts, to which the vibration at 80 cm⁻¹ (68% Sr, 14% Ti and 14% O, by kinetic energy) gives +1.37.", "A plate's most nearly longitudinal thickness vibration has a coupling k² of up to 2.5%, with the plate's normal along (x, y, z) = (−0.72, 0.00, 0.70). Along it, the static permittivity with the cell held is 40.2, and the stiffness against stretching is 174 GPa. A shear thickness vibration's k² is up to 2.2%, with the normal along (x, y, z) = (−0.07, 0.00, 1.00). Its motion is along (x, y, z) = (1.00, 0.00, −0.05), with an e of 0.63 C/m² in size and a stiffness at zero field of 48.7 GPa. The static permittivity along that normal is 40.3.", "In a film that its substrate holds in the plane, the transverse coefficient e₃₁,f, which is the charge on its faces for a stretch in the plane, is up to 0.92 C/m² in size, with the film's normal along a. With that normal, e₃₁,f is −0.92 C/m² for a stretch along (x, y, z) = (0.00, 0.00, 1.00), against +0.25 for one across that. Of the −0.92, +0.11 comes from the electrons with the atoms held, and −1.03 from the atoms' shifts, to which the vibration at 80 cm⁻¹ (68% Sr, 14% Ti and 14% O, by kinetic energy) gives −0.68. The harvesting figure e₃₁,f²/ε is up to 2.9 GPa, with the normal along (x, y, z) = (1.00, 0.00, 0.03), where the film's relative permittivity is 33.7.", "In size, the largest longitudinal d is 9.9 pC/N, along (x, y, z) = (−0.64, 0.00, 0.77). The largest voltage coefficient g of a plate with electrodes on its faces, which is d over the free crystal's permittivity, both along its normal, is 26.6 mV m/N, along (x, y, z) = (−0.66, 0.00, 0.75). The largest shear coefficient of any cut is 12.8 pC/N in size, with the field along (x, y, z) = (−0.03, 0.00, 1.00), and the shear in a plane that contains the field. The hydrostatic coefficient, which is the polarisation that an equal pressure on all sides gives, is 5.6 pC/N in size."]}, "run_times": {"this_property": ["r²SCAN DFPT Γ-point phonons, permittivity and Born charges with their ground state (21 atoms, 60 k-points, further k-points of its own for the field's response): 2.5 min on 16 vCPUs (Intel Xeon).", "r²SCAN single point with Berry-phase polarisation, 9 runs (21 atoms, 147 k-points): 16 to 36 s each on 16 vCPUs (Intel Xeon), summing to 4.3 min.", "Together these used 1.8 vCPU-hours."]}}